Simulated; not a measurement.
{"pair": "Fe–Os", "atomic_numbers": [26, 76], "series": ["Short-range repulsion between Fe and another atom", "Short-range repulsion between Os and another atom"], "about": "The energy of two neutral atoms as they're pushed together, over that of the separate atoms in the same method. It sets how an ion scatters and slows in plasma etching, sputtering and implantation. Each value is that of the lowest electronic state found with the nuclei at rest. A real collision can be too fast to stay in that state, and can eject electrons, and in a solid the neighbours change the last few eV.", "method": "All-electron calculations in PySCF, spin-unrestricted, with scalar relativity (spin-free X2C), Gaussian nuclei, density fitting and no spin–orbit coupling. The basis is Dyall's uncontracted all-electron triple-zeta one, to which we added even-tempered diffuse functions, and d and f functions in its gaps. It has no counterpoise correction. Of the functionals, r²SCAN is the main one, and only ωB97M-V has a term for dispersion.", "search": "At each distance r²SCAN searched the spins and the numbers of filled σ, π, δ and φ orbitals, in the like double-zeta basis, with real orbitals and the symmetry C2v. It moved one electron at a time, tried the neighbouring distances' configurations and orbitals, and tried opposite spins on the two atoms. The other methods ranked up to twelve of its configurations within 2 eV of its lowest, in that basis. Its own lowest few and each of theirs were then run in the triple-zeta basis, where each method gives its lowest. They all start from r²SCAN's orbitals, so they can miss a state that it puts higher or lacks, as where Hartree–Fock would part the two spins further, or slide into another of the same symmetry. No solution's stability was tested, so one may be a saddle point, and too high. For each free atom, up to eight within 2 eV were run in every method. A d-block atom was also run from every high-spin filling of its s and d orbitals, and of their hybrids. Under about 100 eV, Hartree–Fock then made a like search of its own for the pair, and gives the lower of its two results. MP2 and CCSD(T) weren't run on that search's states.", "correlated_methods": "CCSD(T) is unrestricted MP2 in the triple-zeta basis, plus the difference between CCSD(T) and MP2 in the double-zeta one, without its highest empty orbitals. For the pair it's the lowest over the configurations that are lowest in r²SCAN, ωB97M-V or MP2. A run with an amplitude over 0.6 has broken down, and isn't counted, for the pair or for an atom. CCSD(T) also needs the same Hartree–Fock determinant in both bases. So under 100 eV it isn't given where a jump in the difference between their MP2 correlation energies suggests otherwise, as at about 0.2% of points. MP2 and CCSD(T) correlate the outer 16 of the 102 electrons, and are given only at distances where a gap still lies between those and the rest. In MP2 tests of four heavy pairs that freeze shallow shells, that raised the repulsion by up to 4% at 20 to 110 eV, and by up to 16% at a few eV.", "formulas": "ZBL, Kr–C and Molière aren't calculations of this pair. They're the general screened Coulomb formulas that simulators of sputtering and implantation use, with the last two on Firsov's screening length, as in SDTrimSP's manual (Mutzke et al., report IPP 2019-02).", "numerical_checks": "A sample of 89 pairs was searched again, about twice as widely. Atoms with open d shells are the hardest to search, and there is one such atom in 39 of those pairs, and two in 14. Of the sample's 1845 distances, the second search was over 0.05 eV lower at 5 (at worst by 0.08 eV, for Mg–La at 2.2 Å, or 4% of its energy of 2.11 eV), and the first at 4 (at worst by 0.12 eV, for Br–Zr at 2 Å, or 7.1% of its energy of -1.67 eV). At 24 test geometries of 12 pairs, a much finer grid, exact integrals on the same density, and dropping fewer nearly dependent functions each moved r²SCAN's repulsion by at most 0.004 eV, and at most 0.7%.", "lab_check": "This sort of pair hasn't been checked against measurements, which we have only for pairs of noble gases. Pairs of noble gases missed our check against 26 curves of 14 pairs, which were fitted to the scattering of fast beams between 1954 and 1974, and mostly come from one review (Leonas, Sov. Phys. Usp. 15, 266 (1973)). At the middles of those curves, from 0.4 to 78 eV, r²SCAN's closest approach is off by a mean 5.4% (the mark was 5%, the signed mean is +3.7% and the worst 13%), CCSD(T)'s by 5.4% and the ZBL formula's by 9.7%. In its changes between pairs, of a mean 0.61 Å, r²SCAN is off by 21% (the mark was a third), with the right sign in 219 of the 222 over 0.1 Å.", "doubts": ["All the methods lack spin–orbit coupling, which is strong in Os. In rough tests of six pairs with W, Pt, Pb or Bi (smeared r²SCAN without spin, in the double-zeta basis), it raised the repulsion by 8 to 48% at 2 to 5 eV, and moved it by up to 5% near 35 eV, and by at most 0.6% over 200 eV. So the last few eV are probably too low, and the free atom's spin needn't be the real one's.", "Some of these results are doubtful; see the notes after them."], "free_atoms_in_r²SCAN": {"Fe": {"spin": 4, "highest_filled_level_eV": -4.53}, "Os": {"spin": 4, "highest_filled_level_eV": -5.02}}, "energies_eV": [{"distance_Å": 0.3, "r²SCAN": 10788.9, "LDA": 10767.0, "PBE0": 10783.6, "ωB97M-V": 10788.5, "Hartree–Fock": 10795.6, "MP2": 10790.7, "CCSD(T)": 10791.6, "ZBL": 11725.5, "Kr–C": 10819.8, "Molière": 11607.5}, {"distance_Å": 0.35, "r²SCAN": 7139.8, "LDA": 7121.6, "PBE0": 7135.8, "ωB97M-V": 7139.9, "Hartree–Fock": 7146.9, "MP2": 7142.0, "CCSD(T)": 7143.0, "ZBL": 7831.8, "Kr–C": 7191.3, "Molière": 8085.0}, {"distance_Å": 0.4, "r²SCAN": 4824.6, "LDA": 4810.4, "PBE0": 4821.8, "ωB97M-V": 4824.9, "Hartree–Fock": 4829.9, "ZBL": 5415.5, "Kr–C": 4937.6, "Molière": 5804.1}, {"distance_Å": 0.45, "r²SCAN": 3365.0, "LDA": 3353.2, "PBE0": 3363.1, "ωB97M-V": 3365.8, "Hartree–Fock": 3370.4, "ZBL": 3849.9, "Kr–C": 3480.5, "Molière": 4256.9}, {"distance_Å": 0.5, "r²SCAN": 2413.3, "LDA": 2403.3, "PBE0": 2411.9, "ωB97M-V": 2414.5, "Hartree–Fock": 2418.9, "ZBL": 2799.2, "Kr–C": 2507.5, "Molière": 3171.7}, {"distance_Å": 0.6, "r²SCAN": 1299.9, "LDA": 1292.4, "PBE0": 1299.6, "ωB97M-V": 1301.9, "Hartree–Fock": 1306.7, "ZBL": 1559.4, "Kr–C": 1371.0, "Molière": 1820.5}, {"distance_Å": 0.7, "r²SCAN": 706.5, "LDA": 700.7, "PBE0": 706.3, "ωB97M-V": 708.0, "Hartree–Fock": 712.0, "ZBL": 915.6, "Kr–C": 790.5, "Molière": 1077.7}, {"distance_Å": 0.8, "r²SCAN": 393.2, "LDA": 388.7, "PBE0": 393.3, "ωB97M-V": 394.7, "Hartree–Fock": 398.7, "ZBL": 559.1, "Kr–C": 473.7, "Molière": 651.9}, {"distance_Å": 0.9, "r²SCAN": 225.5, "LDA": 221.7, "PBE0": 225.9, "ωB97M-V": 227.0, "Hartree–Fock": 231.7, "ZBL": 352.0, "Kr–C": 292.0, "Molière": 400.7}, {"distance_Å": 1.0, "r²SCAN": 131.6, "LDA": 128.0, "PBE0": 132.1, "ωB97M-V": 133.1, "Hartree–Fock": 138.9, "MP2": 132.2, "CCSD(T)": 134.2, "ZBL": 227.4, "Kr–C": 183.7, "Molière": 249.4}, {"distance_Å": 1.1, "r²SCAN": 76.83, "LDA": 73.14, "PBE0": 77.4, "ωB97M-V": 78.22, "Hartree–Fock": 85.29, "MP2": 76.4, "CCSD(T)": 79.14, "ZBL": 150.2, "Kr–C": 117.5, "Molière": 156.8}, {"distance_Å": 1.2, "r²SCAN": 43.77, "LDA": 40.15, "PBE0": 44.52, "ωB97M-V": 45.27, "Hartree–Fock": 53.24, "MP2": 42.64, "CCSD(T)": 45.89, "ZBL": 101.2, "Kr–C": 75.99, "Molière": 99.43}, {"distance_Å": 1.3, "r²SCAN": 24.14, "LDA": 20.6, "PBE0": 25.09, "ωB97M-V": 25.83, "Hartree–Fock": 34.45, "MP2": 22.67, "CCSD(T)": 26.15, "ZBL": 69.46, "Kr–C": 49.62, "Molière": 63.48}, {"distance_Å": 1.4, "r²SCAN": 12.67, "LDA": 9.191, "PBE0": 13.81, "ωB97M-V": 14.56, "Hartree–Fock": 23.58, "MP2": 10.43, "CCSD(T)": 14.65, "ZBL": 48.45, "Kr–C": 32.65, "Molière": 40.77}, {"distance_Å": 1.5, "r²SCAN": 6.092, "LDA": 2.664, "PBE0": 7.393, "ωB97M-V": 8.194, "Hartree–Fock": 17.16, "MP2": 3.57, "CCSD(T)": 8.088, "ZBL": 34.31, "Kr–C": 21.61, "Molière": 26.32}, {"distance_Å": 1.6, "r²SCAN": 2.288, "LDA": -0.96, "PBE0": 3.855, "ωB97M-V": 4.716, "Hartree–Fock": 12.23, "MP2": 0.204, "CCSD(T)": 4.295, "ZBL": 24.63, "Kr–C": 14.38, "Molière": 17.06}, {"distance_Å": 1.8, "r²SCAN": -1.185, "LDA": -4.17, "PBE0": 0.201, "ωB97M-V": 1.139, "Hartree–Fock": 5.649, "MP2": -0.039, "CCSD(T)": -0.017, "ZBL": 13.15, "Kr–C": 6.447, "Molière": 7.255}, {"distance_Å": 2.0, "r²SCAN": -2.657, "LDA": -4.713, "PBE0": -1.347, "ωB97M-V": -0.307, "Hartree–Fock": 2.19, "MP2": -1.426, "CCSD(T)": -1.199, "ZBL": 7.304, "Kr–C": 2.928, "Molière": 3.123}], "closest_approach": {"about": "The turning point of a head-on collision with that energy in the centre-of-mass frame, by interpolating each method's energies.", "values": [{"energy_eV": 1, "distance_Å": {"r²SCAN": 1.654, "LDA": 1.539, "PBE0": 1.739, "ωB97M-V": 1.812, "MP2": 1.556, "CCSD(T)": 1.726, "ZBL": 2.75, "Kr–C": 2.276, "Molière": 2.274}, "formulas'_errors_in_%_of_r²SCAN's_distance": {"ZBL": 66.2, "Kr–C": 37.6, "Molière": 37.5}, "of_the_methods_but_Hartree–Fock": {"spread_in_%_of_r²SCAN's_distance": 16.5, "against_ZBL": "all stop the atoms closer together"}}, {"energy_eV": 3, "distance_Å": {"r²SCAN": 1.576, "LDA": 1.493, "PBE0": 1.633, "ωB97M-V": 1.675, "Hartree–Fock": 1.937, "MP2": 1.512, "CCSD(T)": 1.642, "ZBL": 2.323, "Kr–C": 1.994, "Molière": 2.01}, "formulas'_errors_in_%_of_r²SCAN's_distance": {"ZBL": 47.4, "Kr–C": 26.5, "Molière": 27.5}, "of_the_methods_but_Hartree–Fock": {"spread_in_%_of_r²SCAN's_distance": 11.5, "against_ZBL": "all stop the atoms closer together"}}, {"energy_eV": 10, "distance_Å": {"r²SCAN": 1.434, "LDA": 1.391, "PBE0": 1.452, "ωB97M-V": 1.465, "Hartree–Fock": 1.655, "MP2": 1.405, "CCSD(T)": 1.465, "ZBL": 1.892, "Kr–C": 1.69, "Molière": 1.725}, "formulas'_errors_in_%_of_r²SCAN's_distance": {"ZBL": 31.9, "Kr–C": 17.8, "Molière": 20.2}, "of_the_methods_but_Hartree–Fock": {"spread_in_%_of_r²SCAN's_distance": 5.2, "against_ZBL": "all stop the atoms closer together"}}, {"energy_eV": 30, "distance_Å": {"r²SCAN": 1.264, "LDA": 1.245, "PBE0": 1.269, "ωB97M-V": 1.274, "Hartree–Fock": 1.335, "MP2": 1.257, "CCSD(T)": 1.276, "ZBL": 1.54, "Kr–C": 1.42, "Molière": 1.47}, "formulas'_errors_in_%_of_r²SCAN's_distance": {"ZBL": 21.8, "Kr–C": 12.4, "Molière": 16.3}, "of_the_methods_but_Hartree–Fock": {"spread_in_%_of_r²SCAN's_distance": 2.4, "against_ZBL": "all stop the atoms closer together"}}, {"energy_eV": 100, "distance_Å": {"r²SCAN": 1.051, "LDA": 1.045, "PBE0": 1.052, "ωB97M-V": 1.054, "Hartree–Fock": 1.067, "MP2": 1.053, "CCSD(T)": 1.057, "ZBL": 1.203, "Kr–C": 1.137, "Molière": 1.199}, "formulas'_errors_in_%_of_r²SCAN's_distance": {"ZBL": 14.4, "Kr–C": 8.1, "Molière": 14.0}, "of_the_methods_but_Hartree–Fock": {"spread_in_%_of_r²SCAN's_distance": 1.2, "against_ZBL": "all stop the atoms closer together"}}, {"energy_eV": 300, "distance_Å": {"r²SCAN": 0.848, "LDA": 0.846, "PBE0": 0.848, "ωB97M-V": 0.849, "Hartree–Fock": 0.852, "ZBL": 0.936, "Kr–C": 0.894, "Molière": 0.961}, "formulas'_errors_in_%_of_r²SCAN's_distance": {"ZBL": 10.4, "Kr–C": 5.4, "Molière": 13.3}, "of_the_methods_but_Hartree–Fock": {"spread_in_%_of_r²SCAN's_distance": 0.4, "against_ZBL": "all stop the atoms closer together"}}, {"energy_eV": 1000, "distance_Å": {"r²SCAN": 0.643, "LDA": 0.642, "PBE0": 0.643, "ωB97M-V": 0.643, "Hartree–Fock": 0.644, "ZBL": 0.683, "Kr–C": 0.656, "Molière": 0.715}, "formulas'_errors_in_%_of_r²SCAN's_distance": {"ZBL": 6.2, "Kr–C": 2.1, "Molière": 11.2}, "of_the_methods_but_Hartree–Fock": {"spread_in_%_of_r²SCAN's_distance": 0.2, "against_ZBL": "all stop the atoms closer together"}}, {"energy_eV": 3000, "distance_Å": {"r²SCAN": 0.4669, "LDA": 0.4664, "PBE0": 0.4668, "ωB97M-V": 0.467, "Hartree–Fock": 0.4672, "ZBL": 0.4889, "Kr–C": 0.4723, "Molière": 0.51}, "formulas'_errors_in_%_of_r²SCAN's_distance": {"ZBL": 4.7, "Kr–C": 1.1, "Molière": 9.2}, "of_the_methods_but_Hartree–Fock": {"spread_in_%_of_r²SCAN's_distance": 0.1, "against_ZBL": "all stop the atoms closer together"}}]}, "momentum_transfer_cross_section": {"about": "The classical scattering integral of 1 − cos θ over the impact area, at that energy in the centre-of-mass frame, by our own quadrature. A calculated curve counts only where it's positive, so the pair's attraction is left out. The nuclear stopping is the energy that the moving atom loses to one at rest, integrated over the impact area, and so is that area times half its loss in a head-on collision. It's for the elements' mean masses, and leaves out electronic stopping.", "values": [{"energy_eV": 100, "area_Å²": {"r²SCAN": 3.92, "LDA": 3.87, "PBE0": 3.92, "ωB97M-V": 3.93, "MP2": 3.93, "CCSD(T)": 3.96, "ZBL": 5.27, "Kr–C": 4.65, "Molière": 5.1}, "formulas'_errors_in_%_of_r²SCAN's_area": {"ZBL": 34.3, "Kr–C": 18.5, "Molière": 30.0}, "nuclear_stopping": {"Fe on Os": {"energy_in_the_laboratory_eV": 129, "eV_Å²": {"r²SCAN": 178.0, "ZBL": 239.0}}, "Os on Fe": {"energy_in_the_laboratory_eV": 441, "eV_Å²": {"r²SCAN": 606.0, "ZBL": 814.0}}}}, {"energy_eV": 300, "area_Å²": {"r²SCAN": 2.63, "LDA": 2.62, "PBE0": 2.63, "ωB97M-V": 2.63, "ZBL": 3.26, "Kr–C": 2.96, "Molière": 3.37}, "formulas'_errors_in_%_of_r²SCAN's_area": {"ZBL": 23.9, "Kr–C": 12.6, "Molière": 28.2}, "nuclear_stopping": {"Fe on Os": {"energy_in_the_laboratory_eV": 388, "eV_Å²": {"r²SCAN": 358.0, "ZBL": 443.0}}, "Os on Fe": {"energy_in_the_laboratory_eV": 1322, "eV_Å²": {"r²SCAN": 1220.0, "ZBL": 1510.0}}}}, {"energy_eV": 1000, "area_Å²": {"r²SCAN": 1.55, "LDA": 1.55, "PBE0": 1.55, "ωB97M-V": 1.55, "ZBL": 1.79, "Kr–C": 1.65, "Molière": 1.95}, "formulas'_errors_in_%_of_r²SCAN's_area": {"ZBL": 15.6, "Kr–C": 6.6, "Molière": 25.6}, "nuclear_stopping": {"Fe on Os": {"energy_in_the_laboratory_eV": 1294, "eV_Å²": {"r²SCAN": 705.0, "ZBL": 814.0}}, "Os on Fe": {"energy_in_the_laboratory_eV": 4406, "eV_Å²": {"r²SCAN": 2400.0, "ZBL": 2770.0}}}}, {"energy_eV": 3000, "area_Å²": {"r²SCAN": 0.869, "LDA": 0.867, "PBE0": 0.869, "ωB97M-V": 0.869, "ZBL": 0.958, "Kr–C": 0.891, "Molière": 1.05}, "formulas'_errors_in_%_of_r²SCAN's_area": {"ZBL": 10.2, "Kr–C": 2.5, "Molière": 21.2}, "nuclear_stopping": {"Fe on Os": {"energy_in_the_laboratory_eV": 3881, "eV_Å²": {"r²SCAN": 1180.0, "ZBL": 1300.0}}, "Os on Fe": {"energy_in_the_laboratory_eV": 13219, "eV_Å²": {"r²SCAN": 4030.0, "ZBL": 4440.0}}}}]}, "electronic_states": {"about": "In r²SCAN. The screening is the energy as a share of the bare nuclei's repulsion. The spin is the excess of electrons with one spin over those with the other, or 2S. Where S² is well over S(S + 1), the determinant mixes several spin states, and its spin needn't be the true ground state's. Other methods' spins are given where their lowest configuration's differs. A dipole is positive if the second atom's end is. The next configuration's energy is over the lowest's, and is given only where one that was run lies within 1 eV. It has to differ in its numbers of σ, π, δ or φ electrons, or of doubly filled orbitals.", "values": [{"distance_Å": 0.3, "screening": 0.114, "electrons": "35 σ, 43 π, 20 δ, 4 φ", "spin": 2, "S²": 2.01, "highest_filled_level_eV": -5.33, "dipole_D": -0.76, "next_configuration_eV": 0.02, "starts_tried": 14}, {"distance_Å": 0.35, "screening": 0.0878, "electrons": "36 σ, 42 π, 20 δ, 4 φ", "spin": 2, "S²": 2.01, "highest_filled_level_eV": -6.29, "dipole_D": -0.34, "next_configuration_eV": 0.16, "starts_tried": 12}, {"distance_Å": 0.4, "screening": 0.0678, "electrons": "36 σ, 42 π, 20 δ, 4 φ", "spin": 2, "S²": 2.01, "highest_filled_level_eV": -4.99, "dipole_D": -1.65, "starts_tried": 23}, {"distance_Å": 0.45, "screening": 0.0532, "electrons": "36 σ, 42 π, 20 δ, 4 φ", "spin": 2, "S²": 2.02, "highest_filled_level_eV": -4.41, "dipole_D": -1.09, "next_configuration_eV": 0.4, "starts_tried": 23}, {"distance_Å": 0.5, "screening": 0.0424, "electrons": "36 σ, 42 π, 20 δ, 4 φ", "spin": 2, "S²": 2.03, "highest_filled_level_eV": -4.24, "dipole_D": -0.76, "next_configuration_eV": 0.24, "starts_tried": 19}, {"distance_Å": 0.6, "screening": 0.0274, "electrons": "37 σ, 42 π, 19 δ, 4 φ", "spin": 4, "S²": 6.01, "highest_filled_level_eV": -3.91, "dipole_D": 5.03, "spin_in_other_methods": {"LDA": 2}, "next_configuration_eV": 0.37, "starts_tried": 23}, {"distance_Å": 0.7, "screening": 0.0174, "electrons": "38 σ, 42 π, 18 δ, 4 φ", "spin": 4, "S²": 6.03, "highest_filled_level_eV": -4.87, "dipole_D": -0.49, "next_configuration_eV": 0.83, "starts_tried": 24}, {"distance_Å": 0.8, "screening": 0.0111, "electrons": "38 σ, 42 π, 18 δ, 4 φ", "spin": 4, "S²": 6.03, "highest_filled_level_eV": -4.6, "dipole_D": -0.48, "next_configuration_eV": 0.91, "starts_tried": 25}, {"distance_Å": 0.9, "screening": 0.00713, "electrons": "38 σ, 42 π, 18 δ, 4 φ", "spin": 4, "S²": 6.05, "highest_filled_level_eV": -4.52, "dipole_D": -0.46, "next_configuration_eV": 0.71, "starts_tried": 24}, {"distance_Å": 1.0, "screening": 0.00463, "electrons": "38 σ, 42 π, 18 δ, 4 φ", "spin": 4, "S²": 6.07, "highest_filled_level_eV": -4.42, "dipole_D": -0.36, "next_configuration_eV": 0.36, "starts_tried": 25}, {"distance_Å": 1.1, "screening": 0.00297, "electrons": "39 σ, 40 π, 19 δ, 4 φ", "spin": 2, "S²": 2.01, "highest_filled_level_eV": -3.72, "dipole_D": -0.3, "spin_in_other_methods": {"Hartree–Fock": 0, "MP2": 4}, "next_configuration_eV": 0.04, "starts_tried": 21}, {"distance_Å": 1.2, "screening": 0.00185, "electrons": "39 σ, 40 π, 19 δ, 4 φ", "spin": 2, "S²": 2.01, "highest_filled_level_eV": -3.8, "dipole_D": -0.23, "spin_in_other_methods": {"MP2": 4}, "next_configuration_eV": 0.34, "starts_tried": 46}, {"distance_Å": 1.3, "screening": 0.0011, "electrons": "39 σ, 40 π, 19 δ, 4 φ", "spin": 2, "S²": 2.01, "highest_filled_level_eV": -3.87, "dipole_D": -0.1, "next_configuration_eV": 0.54, "starts_tried": 45}, {"distance_Å": 1.4, "screening": 0.000623, "electrons": "39 σ, 40 π, 19 δ, 4 φ", "spin": 2, "S²": 2.01, "highest_filled_level_eV": -3.94, "dipole_D": 0.01, "spin_in_other_methods": {"MP2": 0}, "next_configuration_eV": 0.6, "starts_tried": 44}, {"distance_Å": 1.5, "screening": 0.000321, "electrons": "39 σ, 40 π, 19 δ, 4 φ", "spin": 2, "S²": 2.02, "highest_filled_level_eV": -4.03, "dipole_D": 0.03, "spin_in_other_methods": {"Hartree–Fock": 4}, "next_configuration_eV": 0.26, "starts_tried": 48}, {"distance_Å": 1.6, "screening": 0.000129, "electrons": "39 σ, 41 π, 18 δ, 4 φ", "spin": 4, "S²": 6.06, "highest_filled_level_eV": -4.32, "dipole_D": 0.12, "spin_in_other_methods": {"LDA": 2, "PBE0": 2, "ωB97M-V": 2, "Hartree–Fock": 2, "MP2": 2, "CCSD(T)": 2}, "next_configuration_eV": 0.13, "starts_tried": 50}, {"distance_Å": 1.8, "screening": -7.5e-05, "electrons": "39 σ, 41 π, 18 δ, 4 φ", "spin": 4, "S²": 6.11, "highest_filled_level_eV": -4.47, "dipole_D": -0.67, "spin_in_other_methods": {"Hartree–Fock": 8, "MP2": 0}, "next_configuration_eV": 0.01, "starts_tried": 59}, {"distance_Å": 2.0, "screening": -0.000187, "electrons": "39 σ, 42 π, 17 δ, 4 φ", "spin": 6, "S²": 12.11, "highest_filled_level_eV": -4.33, "dipole_D": -1.04, "spin_in_other_methods": {"Hartree–Fock": 8}, "next_configuration_eV": 0.62, "starts_tried": 63}]}, "convergence_with_the_basis": [{"distance_Å": 0.45, "r²SCAN_eV": {"double_zeta": 3407.4, "triple_zeta": 3365.0, "quadruple_zeta": 3361.2}, "triple_over_quadruple_in_%": 0.1}, {"distance_Å": 0.9, "r²SCAN_eV": {"double_zeta": 230.5, "triple_zeta": 225.5, "quadruple_zeta": 224.6}, "triple_over_quadruple_in_%": 0.4}, {"distance_Å": 1.3, "r²SCAN_eV": {"double_zeta": 24.93, "triple_zeta": 24.14, "quadruple_zeta": 23.92}, "triple_over_quadruple_in_%": 0.9}, {"distance_Å": 1.6, "r²SCAN_eV": {"double_zeta": 2.466, "triple_zeta": 2.288, "quadruple_zeta": 2.253}, "triple_over_quadruple_in_%": 1.6}], "against_VASP": {"about": "How close VASP's PAW files can come. These are other runs than those above: r²SCAN without spin and with Fermi smearing of 0.3 eV, for the pair and its atoms, so that both codes treat spin and occupations alike. The values are free energies. VASP had its PBE-made files, a cubic box of 11 Å and the stated cutoff. Its error is against PySCF with all electrons, and includes those of its frozen cores, its overlapping spheres, its cutoff and its box, and that of PySCF's basis. The box's reached 3.5% in tests with Cs, at 3 eV. VASP's error is given as a percentage only where the all-electron repulsion is over 3 eV. A null is a run that didn't converge or finish, as VASP's may not where its spheres overlap far.", "values": [{"distance_Å": 1.0, "all_electrons_eV": 127.0, "VASP_eV": {"Fe and Os at 400 eV": 60.82, "Fe_pv and Os_pv at 400 eV": 166.2, "Fe_sv_GW and Os_sv_GW at 900 eV": 167.3}, "error_in_%": {"Fe and Os at 400 eV": -52.1, "Fe_pv and Os_pv at 400 eV": 30.9, "Fe_sv_GW and Os_sv_GW at 900 eV": 31.8}}, {"distance_Å": 1.1, "all_electrons_eV": 71.79, "VASP_eV": {"Fe and Os at 400 eV": 33.51, "Fe_pv and Os_pv at 400 eV": 99.22, "Fe_sv_GW and Os_sv_GW at 900 eV": 92.81}, "error_in_%": {"Fe and Os at 400 eV": -53.3, "Fe_pv and Os_pv at 400 eV": 38.2, "Fe_sv_GW and Os_sv_GW at 900 eV": 29.3}}, {"distance_Å": 1.2, "all_electrons_eV": 38.87, "VASP_eV": {"Fe and Os at 400 eV": 17.74, "Fe_pv and Os_pv at 400 eV": 57.18, "Fe_sv_GW and Os_sv_GW at 900 eV": 48.46}, "error_in_%": {"Fe and Os at 400 eV": -54.4, "Fe_pv and Os_pv at 400 eV": 47.1, "Fe_sv_GW and Os_sv_GW at 900 eV": 24.7}}, {"distance_Å": 1.3, "all_electrons_eV": 19.29, "VASP_eV": {"Fe and Os at 400 eV": 8.807, "Fe_pv and Os_pv at 400 eV": 30.79, "Fe_sv_GW and Os_sv_GW at 900 eV": 23.19}, "error_in_%": {"Fe and Os at 400 eV": -54.3, "Fe_pv and Os_pv at 400 eV": 59.6, "Fe_sv_GW and Os_sv_GW at 900 eV": 20.2}}, {"distance_Å": 1.4, "all_electrons_eV": 7.827, "VASP_eV": {"Fe and Os at 400 eV": 3.219, "Fe_pv and Os_pv at 400 eV": 14.67, "Fe_sv_GW and Os_sv_GW at 900 eV": 9.39}, "error_in_%": {"Fe and Os at 400 eV": -58.9, "Fe_pv and Os_pv at 400 eV": 87.5, "Fe_sv_GW and Os_sv_GW at 900 eV": 20.0}}, {"distance_Å": 1.5, "all_electrons_eV": 1.239, "VASP_eV": {"Fe and Os at 400 eV": -0.614, "Fe_pv and Os_pv at 400 eV": 5.14, "Fe_sv_GW and Os_sv_GW at 900 eV": 1.948}}, {"distance_Å": 1.6, "all_electrons_eV": -2.465, "VASP_eV": {"Fe and Os at 400 eV": -3.167, "Fe_pv and Os_pv at 400 eV": -0.336, "Fe_sv_GW and Os_sv_GW at 900 eV": -2.101}}, {"distance_Å": 1.8, "all_electrons_eV": -5.466, "VASP_eV": {"Fe and Os at 400 eV": -5.576, "Fe_pv and Os_pv at 400 eV": -4.876, "Fe_sv_GW and Os_sv_GW at 900 eV": -5.369}}, {"distance_Å": 2.0, "all_electrons_eV": -5.824, "VASP_eV": {"Fe and Os at 400 eV": -5.828, "Fe_pv and Os_pv at 400 eV": -5.653, "Fe_sv_GW and Os_sv_GW at 900 eV": -5.799}}, {"distance_Å": 2.2, "all_electrons_eV": null, "VASP_eV": {"Fe and Os at 400 eV": -5.19, "Fe_pv and Os_pv at 400 eV": -5.152, "Fe_sv_GW and Os_sv_GW at 900 eV": -5.206}}]}, "notes_on_the_results": {"doubts": ["At 1.4, 1.5, 1.6, 1.8, 2 Å a coupled-cluster amplitude is over 0.25, so one determinant describes the pair poorly, and MP2 and CCSD(T) are less sure there.", "At 1.3, 1.4, 1.5, 1.6 Å MP2 is over 1.5 eV and over 10% from CCSD(T), so its second order isn't enough there."]}, "run_times": ["a free atom's levels in PySCF, in r²SCAN and then Hartree–Fock, to choose its frozen core, 2 runs (1 atoms): 9 to 20 s each on 16 vCPUs (AMD EPYC).", "all-electron runs of a free atom in PySCF: a search of its configurations in r²SCAN, and then LDA, PBE0, ωB97M-V, Hartree–Fock, MP2 and CCSD(T), 2 runs (1 atoms): 88 to 340 s each on 16 vCPUs (AMD EPYC, Intel Xeon).", "all-electron runs of the pair at each distance in PySCF: a search of its configurations in r²SCAN, and then LDA, PBE0, ωB97M-V, Hartree–Fock, MP2 and CCSD(T) (2 atoms): 19,807 s on 32 vCPUs (AMD EPYC).", "a search of the pair's configurations, in all-electron Hartree–Fock in PySCF (2 atoms): 6,315 s on 32 vCPUs (AMD EPYC).", "all-electron runs of a free atom in PySCF, from each high-spin filling of its s and d orbitals: r²SCAN, LDA, PBE0, ωB97M-V, Hartree–Fock, MP2 and CCSD(T), 2 runs (1 atoms): 106 to 631 s each on 16 vCPUs (AMD EPYC).", "all-electron r²SCAN single points without spin in PySCF, of the pair and its atoms (2 atoms): 324 s on 16 vCPUs (AMD EPYC)."]}